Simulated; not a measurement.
{"fragment": "Co(CH3N(CH2)CH2CH2N(CH3)CH3)", "formula": "CoC6H15N2", "covered_by": "I*, 2 in the cell, or 2.2 a nm²", "face": "CoAl(110)", "about": "Part of a network of reactions for the thermal atomic layer deposition of CoAl on itself. The slab was cut from the crystal at rev-vdW-DF2's lattice (a = 2.839 Å), and is 6.2 Å thick, with its lowest 50% of atoms held and Al and Co outermost. It's the face that NiAl and RhAl have lowest in rev-vdW-DF2, and its surface energy is 5% above that of CoAl's own lowest, (210), at the middle of the film's range of chemical potentials. In rev-vdW-DF2's tests of this slab with Cl, CO and an adatom, a finer k-mesh than the energies' moved an energy of adsorption by up to 0.02 eV (0.8%), a wider cell (where the site was the same) by 0.006 eV (0.3%), and more held layers by 0.04 eV (1.9%), where the percentages are of those energies' mean size. The clean slab has no moment in rev-vdW-DF2, but r²SCAN+rVV10 has a magnetic state that is 41 meV an atom lower, which isn't used.", "method": "Plane-wave PAW DFT in our DFT code. rev-vdW-DF2 made the structures and vibrations, from starts that learned potentials proposed, and r²SCAN+rVV10, optB88-vdW and RPBE are single points on those structures. optB88-vdW is close kin to rev-vdW-DF2, so their agreement shows little. RPBE has no dispersion, so it binds large fragments too weakly, to the slab and to each other. A star marks what is adsorbed. Energies are electronic, with no zero-point energy unless they say so. PET-MAD ran with D3 dispersion. The slab is Al32Co32, with its lowest 32 atoms held, in a cell of 0.91 nm² by 25 Å, with a dipole correction. Its k-mesh is 2×2 shifted for structures and 3×3 shifted for energies, which are extrapolated from a Gaussian smearing of 0.2 eV. Each energy had a search for lower electronic states. rev-vdW-DF2's also tested for a magnet, and the other methods have spin only where it found one. In a bond or a structure the slab's atoms are marked (s) and the layer's (l), and z is from the slab's highest atom under the layer alone. Atoms count as bonded within 1.22 times the sum of their covalent radii plus 0.1 Å, and hollows of different stacking aren't told apart. Wavenumbers are with the slab held still, so by the reduced mass the stretch of a bond to one of its atoms is too low, by up to about half where that atom is much the lighter. The layer is held still too, so the stretch of a heavy atom's bond to one of its light atoms can be several times too low. The layer's copies are spectators, and whatever the equation names is added to them. Every structure has that same count, which stay whole on the slab but are arranged anew, and its energy is taken against the layer alone, as its own search arranged it, which needn't be the lowest way. What is added can squeeze the spectators into the rest of a small cell, which can cost more than on a wide face at this coverage. Only a metal atom that is added, bare or in a complex, may bond to spectators, and not if one of its ligands is their like. Any other bond to one counts as another species, and so as another step. Whether such a layer would form, or last at a process's temperature, isn't tested here.", "the_layer_alone_in_rev-vdW-DF2": {"copies_by_their_bonds": {"I to 2 Al and 2 Co": 2}}, "known_errors": ["Against 9 binding energies of H, O and small molecules on Ru, Rh and Ir, derived from measurements, the mean absolute error was 0.33 eV (29% of the mean size) in rev-vdW-DF2, 0.49 (43%) in r²SCAN+rVV10, 0.33 (29%) in optB88-vdW and 0.29 (25%) in RPBE. In rev-vdW-DF2, all of them were too strong. RPBE's error is mostly that of NH₃ and two alkanes, which it binds too weakly or not at all. In rev-vdW-DF2, 7 differences between them of over 0.2 eV (0.61 on average) were 25% off, and 100% had the right sign. So rev-vdW-DF2 missed our pass mark (0.2 eV and 25%, with differences under 50% off and 85% right in sign). Trends between faces are barely tested. No measured case had a halogen, a precursor or a large ligand, or was on Mo or a compound.", "In all 26 whole reactions that were checked against tabulated enthalpies (of metal halides, carbonyls and RuO₄), all four methods put the way from the gaseous precursor to the film too far uphill, by a mean 1.6 to 1.9 eV a molecule (47% to 57% of the mean size). Their spread doesn't show this error, and how it's shared among the steps is unknown.", "That check is of clean faces. Among spectators only two values were checked, water's binding among O on Ru and CO's barrier to burning among O on Rh (with 0.44 of a layer, against the measured 0.5), and the mean absolute error was 0.18 eV (20% of the mean size) in rev-vdW-DF2, 0.33 (37%) in r²SCAN+rVV10, 0.18 (21%) in optB88-vdW and 0.27 (30%) in RPBE. These are too few for a pass.", "A lower arrangement may exist. A fragment that is no step's reactant has seldom had such a start.", "Of 161 random states and tops on covered faces, a search twice as long from another seed found one lower by over 0.1 eV for 29 (18%), by 1.12 eV at most, and only a higher one for 25. It found one for 1 of the 2 that had none.", "In 14 random cases with no spin in the narrower cells, VASP's r²SCAN+rVV10 gave the saddles' heights over their two ends within 0.008 eV of this program's on average (1.0% of their mean size), and 0.04 eV at worst."], "search": "The learned potential PET-MAD relaxed 72 starts, and then 32 changes to the lowest. One more had DFT's state on the clean face, held while the spectators settled. Some were set aside, as it broke up (1 start). Another learned potential relaxed the lowest again. DFT relaxed 6 of the proposed structures.", "reaction": "Co(solid) + 6 CH4(g) + 2 NH3(g) → Co(CH3N(CH2)CH2CH2N(CH3)CH3)* + 7.5 H2(g)", "its_energy_eV": {"covered": {"rev-vdW-DF2": 5.18, "optB88-vdW": 5.05, "RPBE": 8.13, "range": "3.08 eV, 50% of their mean size (0.13 eV without RPBE)", "signs": "agree"}, "clean": {"rev-vdW-DF2": 5.22, "optB88-vdW": 5.14, "RPBE": 7.94}}, "rise_from_the_clean_face_eV": {"rev-vdW-DF2": -0.04, "r²SCAN+rVV10": -0.06, "optB88-vdW": -0.09, "RPBE": 0.19, "range": "0.28 eV, of values near zero (0.05 eV without RPBE)", "signs": "differ, but only by RPBE's"}, "in_rev-vdW-DF2": {"bonded": "Co to 2 Al and 2 Co; C to 1 Al and 2 Co; H to 1 Co", "bonded_on_the_clean_face": "Co to 2 Al and 2 Co; C to 1 Al and 2 Co; H to 1 Co", "bonds_to_the_slab_Å": {"Co1–Co(s)": [2.32, 2.33], "Co1–Al(s)": [2.39, 2.92], "C2–Co(s)": [2.07, 2.23], "C2–Al(s)": [2.48], "H3–Co(s)": [1.75]}, "own_bonds_Å": {"C2–H3": 1.17, "Co1–N5": 2.21, "C2–N5": 1.54, "N5–C6": 1.48, "N5–C10": 1.48, "C10–C13": 1.52, "Co1–N16": 2.14, "C13–N16": 1.49, "N16–C17": 1.48, "N16–C21": 1.48}, "bader_charge_e": -0.38, "bader_charges_e": {"Co1": 0.06, "C2": -0.16, "N5": -0.93, "C6": 0.28, "C10": 0.3, "C13": 0.3, "N16": -0.95, "C17": 0.3, "C21": 0.28}, "work_function_eV": {"the_layer_alone": 4.75, "with_it": 2.99}, "moment_of_the_cell_μB": 3.45, "wavenumbers_cm-1": "62 72 90 121 125 152 160 169 199 218 238 255 262 269 289 312 392 414 437 449 469 521 570 591 721 770 848 929 937 992 1004 1037 1052 1079 1087 1101 1155 1164 1176 1221 1241 1263 1271 1330 1357 1380 1389 1411 1415 1420 1427 1430 1436 1442 1446 1456 1457 2200 2850 2867 2869 2871 2880 2920 2942 2966 2993 2996 3001 3021 3035 3036", "to_the_nearest_spectators_Å": ["H20–I(l) 2.84", "H24–I(l) 3.23"], "structure_Å": "Co1 0.00 0.00 1.67; C2 2.63 -1.98 1.60; H3 3.48 -1.18 1.64; H4 3.10 -2.77 2.22; N5 1.53 -1.37 2.49; C6 0.82 -2.50 3.14; H7 1.46 -2.97 3.91; H8 0.60 -3.26 2.37; H9 -0.13 -2.17 3.59; C10 2.15 -0.48 3.51; H11 2.66 0.33 2.97; H12 2.91 -1.04 4.09; C13 1.09 0.07 4.44; H14 1.54 0.79 5.15; H15 0.66 -0.74 5.04; N16 -0.01 0.73 3.68; C17 -1.31 0.50 4.35; H18 -1.29 0.90 5.38; H19 -1.52 -0.58 4.39; H20 -2.10 0.99 3.78; C21 0.24 2.18 3.59; H22 -0.55 2.66 2.99; H23 0.27 2.63 4.60; H24 1.20 2.37 3.08; Al(s) -1.95 1.38 -0.01; Al(s) 1.25 -0.91 -0.16; Co(s) 0.44 1.40 -0.12; Co(s) -1.18 -0.90 -0.12; Co(s) 3.69 -0.97 -0.09; Co(s) 2.19 -3.11 -0.08; I(l) -3.75 2.65 2.16; I(l) 2.79 5.02 2.14"}, "notes": ["The solid metal has r²SCAN+rVV10's own change with spin, which is larger than rev-vdW-DF2's. So no energy against it is given in that method where the surface takes rev-vdW-DF2's."], "doubts": ["Some of these results are doubtful; see the notes after them."], "notes_on_the_results": {"doubts": ["Co(CH3N(CH2)CH2CH2N(CH3)CH3)* has a moment, but r²SCAN+rVV10 would make the whole slab a magnet. So that method ran without spin, and its energy includes rev-vdW-DF2's change with spin, of -0.61 eV.", "Co(CH3N(CH2)CH2CH2N(CH3)CH3)* on the clean face has a moment, but r²SCAN+rVV10 would make the whole slab a magnet. So that method ran without spin, and its energy includes rev-vdW-DF2's change with spin, of -0.53 eV."]}, "run_times": ["a search for a fragment's layers with the learned potential PET-MAD (74 atoms): 1,195 s on 16 vCPUs (AMD EPYC).", "anneals by molecular dynamics, and relaxations with a learned potential, and not DFT (66 atoms): 81 s on one shared H100.", "relaxations with a learned potential, and not DFT, 2 runs (66 to 90 atoms): 1 s each on one shared H100.", "rev-vdW-DF2 relaxation of a slab in our DFT code, 10 runs (66 to 90 atoms): 41 to 534 s each on 16 vCPUs (AMD EPYC, Intel Xeon).", "rev-vdW-DF2 single point on a slab in our DFT code, with a search for lower electronic states, 6 runs (66 to 90 atoms): 15 to 1,035 s each on 16 vCPUs (AMD EPYC, Intel Xeon).", "a search for a fragment's poses with the learned potential PET-MAD (88 atoms): 568 s on 16 vCPUs (AMD EPYC).", "a search for a fragment's poses among spectators with the learned potential PET-MAD (90 atoms): 480 s on 16 vCPUs (Intel Xeon).", "a search for spectators' places around a held fragment with the learned potential PET-MAD (90 atoms): 75 s on 16 vCPUs (AMD EPYC).", "r²SCAN+rVV10 single point on a slab in our DFT code, with a search for lower electronic states, 2 runs (66 to 90 atoms): 76 to 120 s each on 16 vCPUs (AMD EPYC).", "optB88-vdW single point on a slab in our DFT code, with a search for lower electronic states, 2 runs (66 to 90 atoms): 35 to 845 s each on 16 vCPUs (AMD EPYC, Intel Xeon).", "RPBE single point on a slab in our DFT code, with a search for lower electronic states, 2 runs (66 to 90 atoms): 45 to 200 s each on 16 vCPUs (AMD EPYC).", "rev-vdW-DF2 force constants of an adsorbate by finite differences in our DFT code, 4 runs (90 atoms): 630 to 1,064 s each on 16 vCPUs (AMD EPYC, Intel Xeon)."]}